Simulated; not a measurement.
{"formula": "Yb2Ru3RhSi4", "space_group": "P-4m2", "property": "Bader charges", "method": {"name": "r²SCAN, with Bader's analysis of the density", "program": "our DFT code", "known_error": "In our tests on over 100 crystals, our DFT code's and VASP's mean charges of an element differed by 0.01 e in the median, and by about 0.3 e at most, in perchlorates, where our DFT code's match a calculation with all the electrons."}, "notes": ["Sites are numbered by element in the order of the structure's list, and are given only where an element's atoms differ by 0.05 e or more.", "A Bader charge is not an oxidation state: in a salt it's usually smaller, and in an alloy it also counts how the atoms share the space.", "Our own script averages the atoms' charges, and gives any maximum of the density on a bond between two like atoms of a non-metal or metalloid to those atoms.", "Electrons between the atoms, as in an electride, count as an atom's unless the density has a maximum there.", "The values leave out spin–orbit coupling.", "The remaining notes are on the crystal's structure and ground state.", "r²SCAN binds trivalent Yb too weakly, by about 0.6 eV for each Yb atom beyond its usual error, and divalent YbCl₂ by 0.4, in our tests against measurement. It also puts Yb's filled 4f levels too high, which narrows the gap of a compound of divalent Yb or closes it."], "caution": "The crystal's structure or ground state is in some doubt; see the notes after the results.", "values": {"mean_charges_e": {"Yb": 1.55, "Ru": -1.08, "Rh": -1.13, "Si": 0.32}, "charges_of_unlike_sites_e": {"Ru1": -1.1, "Ru2": -1.1, "Ru3": -1.04}, "mean_basin_volumes_Å3": {"Yb": 15.1, "Ru": 19.5, "Rh": 19.5, "Si": 14.1}}, "structure": {"cell": {"a": 4.13, "c": 9.647}, "sites": [["Yb", "2g", 0, 0.5, 0.2473], ["Ru", "1a", 0, 0, 0], ["Ru", "1b", 0.5, 0.5, 0], ["Ru", "1c", 0.5, 0.5, 0.5], ["Rh", "1d", 0, 0, 0.5], ["Si", "2g", 0, 0.5, 0.6205], ["Si", "2g", 0, 0.5, 0.8825]], "relaxed_in": "r²SCAN", "starting_structure": "a guess, made by putting other elements into another crystal's structure, and relaxing or resizing it with learned potentials"}, "ground_state": {"method": "r²SCAN", "program": "our DFT code", "energy_above_hull_meV_per_atom": 3, "magnetic_order": "ferromagnetic", "kind_of_order_is_decided_in_this_method": false}, "notes_on_the_results": {"notes": ["The remaining notes are on the crystal's structure and ground state.", "The magnetic order is undecided, since the lowest states are too close to rank with confidence. DFT often gives a metal weak moments that the real one lacks, so this one's may not be real.", "Spin–orbit coupling takes the ground state's density of states at the Fermi level from 1.12 to 1.38 per eV per atom. So large a change may come from a sharp peak, and is then unreliable.", "Spin–orbit coupling takes the ground state's largest spin moment from 0.34 to 0.22 μB."]}, "run_times": {"this_property": ["Our DFT code, r²SCAN single point with Bader charges (10 atoms, 576 k-points, spin-polarised): 2.5 min on 16 vCPUs (Intel Xeon)."]}}